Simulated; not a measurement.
{"formula": "SrGaWO5", "space_group": "C2/c", "property": "band gap", "method": {"name": "HSE06, without phonons or spin–orbit coupling", "program": "dft", "known_error": "In our one test on a magnet of a 4d or 5d metal HSE06's gap was about 2 eV wider than the measured one, and in 44 magnetic insulators of 3d metals it missed by 0.7 eV on average."}, "notes": ["Those differ slightly, which adds to the error of any difference between the runs, and can by itself fail a check.", "Whether the gap is direct is judged in the zone of the magnetic cell, which is twice as large as the crystal's primitive cell and folds its bands.", "Spin–orbit coupling, which is left out, may change this gap.", "An atomic sphere holds only a third to three quarters of a 4d or 5d ion's spin.", "The remaining notes are on the crystal's structure and ground state.", "The gap in r²SCAN+U may be too narrow, but a U on Mo or W can also open a gap in a crystal that is really a metal.", "The magnetic orders were compared without spin–orbit coupling, which is strong on W, and can change which is lowest.", "r²SCAN+U can choose the wrong magnetic order, or give one to a crystal that really has none.", "A U can give moments to a compound with one d electron that really has none, as it does the metal SrVO₃, and VO₂, whose ions really pair."], "caution": "Some of these results are doubtful; see the notes after them.", "values": {"band_gap_eV": 1.29, "gap_type": "indirect", "least_direct_gap_eV": 1.44, "band_gap_with_spin_orbit_eV": null, "sizes_of_the_largest_moments_within_atomic_spheres_μB": {"W": 0.44}}, "structure": {"cell": {"a": 6.904, "b": 9.228, "c": 7.52, "beta": 114.71}, "sites": [["Sr", "4e", 0, 0.3258, 0.25], ["Ga", "4e", 0, 0.6898, 0.25], ["W", "4a", 0, 0, 0], ["O", "4e", 0, 0.0573, 0.25], ["O", "8f", 0.0937, 0.2046, 0.5949], ["O", "8f", 0.2046, 0.4408, 0.9053]], "relaxed_in": "r²SCAN+U (U = 3 eV on W)", "starting_structure": "a calculated one from the Alexandria database"}, "ground_state": {"method": "r²SCAN+U", "program": "dft", "energy_above_hull_meV_per_atom": 64, "band_gap_eV": 1.41, "band_gap_with_spin_orbit_eV": 1.33, "magnetic_order": "antiferromagnetic"}, "notes_on_the_results": {"notes": ["HSE06 can hold up moments and open a false gap in a compound of a 4d or 5d metal that is really a metal, as many ruthenates and molybdates are.", "HSE06 with spin–orbit coupling isn't set up here for magnets. The change that the coupling makes in r²SCAN+U would leave a gap of 1.21 eV, but what it does to this partly filled shell there needn't hold in HSE06.", "The remaining notes are on the crystal's structure and ground state.", "The lowest calculated mixture of competing phases rests on the fitted energy of W, with which that metal's compounds are usually off by 0.1 eV for each of its atoms, and seldom by over 0.3. Alloys and other metal-rich compounds of W are left out in r²SCAN+U, and one of them might lower the mixture."]}, "run_times": {"this_property": ["HSE06 single point with band energies (32 atoms, 3×3×3 k-mesh, bands at 9 k-points, spin-polarised): 2.7 min on 16 vCPUs (AMD EPYC).", "PBEsol+U single point, 2 runs (32 atoms, 8 k-points, spin-polarised): 19 to 28 s each on 4 vCPUs (AMD EPYC).", "PBEsol+U search for the lowest filling of the orbitals (32 atoms, 8 k-points, spin-polarised, light settings): 2.6 min on 4 vCPUs (AMD EPYC).", "HSE06 single point with band energies (32 atoms, 3×3×3 k-mesh, bands at 9 k-points, spin-polarised): 8.5 min on 32 vCPUs (AMD EPYC).", "Together these used 5.5 vCPU-hours."]}}